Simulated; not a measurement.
{"formula": "CuSb2", "space_group": "Pnnm", "property": "optical response and colour of a metal", "method": {"name": "r²SCAN", "program": "dft", "known_error": "In our tests on 21 metals, its reflectance near 633 nm missed the measured one by 4 percentage points in the median, but by 19 to 28 in copper, TiN and AuAl₂, and in an earlier test by 38 in VN."}, "notes": ["The spectrum is that of independent particles, without local fields or spin–orbit coupling. The free electrons' damping isn't calculated, but taken as 0.1 eV. The transitions between bands are smeared by 0.1 eV, and their lifetimes, which would smooth peaks and dips, are left out.", "A reflectance is a flat surface's at normal incidence, and the colour is that of its mirror reflection in daylight. They and ε are means over polarisations. The film is free-standing and has that mean ε, and the sunlight is AM1.5G. The sphere is far smaller than the wavelength, and a value for a range is a mean over photon energy.", "r²SCAN puts the filled d bands of Cu too high, so any transitions from them begin too low, in a true metal by some tenths of an eV.", "The lowest plasmon is taken as the first energy at which ε₁ rises through zero with an ε₂ under 2, or under 5 if that zero is sharp. The strongest peak of energy loss can lie far higher. Over 8 eV ε₁ often grazes zero, so the plasmon can be many eV wide, and another zero could have counted. Its energy hasn't been tested against measurement."], "structure": {"cell": {"a": 5.275, "b": 6.493, "c": 4.047}, "sites": [["Cu", "2a", 0, 0, 0], ["Sb", "4g", 0.2189, 0.3631, 0]], "relaxed_in": "r²SCAN", "starting_structure": "a calculated one from the Alexandria database"}, "values": {"unscreened_plasma_energy_of_free_electrons_eV": 6.16, "least_unscreened_plasma_energy_over_polarisations_eV": 5.68, "polarisation_of_plasmon_and_onset": "along b", "lowest_plasmon_eV": 15.7, "interband_onset_eV": null, "reflectance_percent": {"450 nm": 71, "550 nm": 73, "633 nm": 74, "650 nm": 75}, "permittivity_at_633_nm": {"ε1": -21, "ε2": 28}, "interband_ε2": {"0.5 eV": 61, "0.75 eV": 42, "1 eV": 41, "1.25 eV": 50, "1.5 eV": 49, "2 eV": 26, "3 eV": 11, "5 eV": 6.0}, "plasmonic_quality_−ε1/ε2_at_633_nm": 0.74, "colour_CIELAB": {"L*": 89, "a*": 0, "b*": 2, "C*": 2}, "sunlight_absorbed_by_an_opaque_piece_percent": 27, "daylight_through_a_10_nm_film_percent": 16, "width_of_hyperbolic_range_eV": 0.0, "absorption_of_a_small_sphere_in_water_um2_per_um3": {"400 to 700 nm": 12, "700 to 1350 nm": 2.9}, "mean_interband_ε2_from_800_to_2500_nm": 47}, "ground_state": {"method": "r²SCAN", "program": "dft", "energy_above_hull_meV_per_atom": 88, "magnetic_order": "none"}, "notes_on_the_results": {"notes": ["The free electrons' plasma energy is 6.16 eV (6.1 along a, 6.6 along b and 5.7 along c). The plasmon is given for light polarised along b, where the crystal conducts best. With the transitions between bands, the lowest plasmon lies at 15.70 eV, where that polarisation's ε₁ rises through zero and ε₂, with the free electrons' part, is 0.39.", "Up to 8 eV, the mean ε₂ of the transitions between bands has a local peak of 53 at 1.4 eV. For light polarised along b, the ε₂ of the transitions between bands is already over 1 at 0.3 eV, the lowest energy that is looked at, so no onset is given. A clear window, in which it stays under 1 just above the plasmon, is looked for only where the plasmon lies under 5 eV.", "At 633 nm, depending on the polarisation, it reflects 76% along a, 77% along b and 71% along c, a contrast of 5 points by the unrounded values.", "The absorption of a small sphere of it in water has no strong, clear peak between 0.5 and 5 eV, but rises to 83 μm² per μm³ by 5 eV. The sphere's plasmon needs ε₁ near −3.5 and a small ε₂.", "From 1.00 eV to 1.36 eV, ε₁ is negative for one polarisation and positive for another. But to count as hyperbolic it has to be larger in size than ε₂ in both, and no such range is 0.05 eV wide. Within that stretch it comes nearest at 1.20 eV, where ε is 5.2 + 55i along a, −14 + 46i along b and −3.0 + 50i along c."]}, "run_times": {"this_property": ["r²SCAN single point with independent-particle optics (6 atoms, 420 k-points, 210-point k-mesh for the optics, 90 bands, k·p interpolation between the k-points): 68 s on 4 vCPUs (Intel Xeon)."]}}